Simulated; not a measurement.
{"formula": "IrSnP", "space_group": "P2_1/c", "property": "band gap", "method": {"name": "HSE06, without phonons or spin–orbit coupling, but for the values that name the coupling", "program": "dft", "known_error": "In our tests HSE06 closed several narrow gaps, of up to 0.3 eV, and an optical one of 0.75 eV. A zero can also be false where the real crystal has a lower symmetry."}, "values": {"band_gap_eV": 0.0, "band_gap_with_spin_orbit_eV": 0.0}, "structure": {"cell": {"a": 6.252, "b": 6.162, "c": 6.329, "beta": 110.45}, "sites": [["Ir", "4e", 0.1956, 0.0274, 0.194], ["Sn", "4e", 0.3509, 0.6254, 0.1278], ["P", "4e", 0.1472, 0.1371, 0.8318]], "relaxed_in": "r²SCAN", "starting_structure": "a calculated one from the Alexandria database"}, "ground_state": {"method": "r²SCAN", "program": "dft", "energy_above_hull_meV_per_atom": 83, "band_gap_eV": 0.0, "band_gap_with_spin_orbit_eV": 0.0, "magnetic_order": "none"}, "notes_on_the_results": {"notes": ["When HSE06 is made self-consistent with spin–orbit coupling, there is still no gap."]}, "run_times": {"this_property": ["HSE06 single point with band energies (12 atoms, 72 k-points, bands at 9 k-points): 48 s on 16 vCPUs (Intel Xeon).", "r²SCAN+SOC single point with band energies (12 atoms, 128 k-points, with a search for the band edges over many further k-points): 50 s on 16 vCPUs (Intel Xeon).", "HSE06+SOC single point with band energies (12 atoms, 72 k-points, bands at 4 k-points): 5.5 min on 32 vCPUs (Intel Xeon).", "Together these used 3.4 vCPU-hours."]}}